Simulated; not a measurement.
{"formula": "Ca2CoSi", "space_group": "Fmm2", "property": "orbital make-up of the electronic states", "method": {"name": "r²SCAN+rVV10, with Löwdin's projections of the states", "program": "our DFT code", "known_error": "In our tests on 61 crystals, our DFT code and VASP agreed within 0.05 eV on a centre and 1 point on a share nine times in ten, but another choice of orbitals often changes a share by 10 to 60% of itself, and typically moves a centre by 0.1 eV, or by 0.3 for an early metal's d and 0.7 for a metal's p."}, "notes": ["Our DFT code projects the states on free atoms' orbitals, made orthogonal by Löwdin's method, and our own script averages over energy, so counts and shares are approximate.", "A shell's centre is the mean energy of the middle 80% of its filled states, over all its element's atoms, and its marks are the means around their 10% and 90% points. Its count includes its share of the bonds, so a formally empty shell has one too.", "Energies are from the Fermi level, and states are counted down to −12 eV, or −17 for Si 3p. A shell may have gaps between its marks, so its centre is a mean and needn't be a level. Weight in a distant band can pull a mark far out, and the centre too.", "Densities of states are of both spins, and are converged to about 5%, except beside narrow peaks and in dips. Those at the Fermi level are averaged over about 0.1 eV, so beside a steep edge they take in its tail.", "The rest of the states lies in shells that aren't named, such as most elements' outer s, or in no orbital, as between the atoms. Most metals' empty p shells aren't projected on, so their neighbours' counts and shares take in part of that weight.", "The empty d shell of Ca is projected on for the shares, and not for the counts.", "The d shell of Ca is wide enough to take in part of the neighbours' states, so its weight at the Fermi level can be too high.", "The remaining notes are on the crystal's structure and ground state.", "r²SCAN puts the magnetic metals Cr, Fe and Co too low in energy beside many of their compounds, so one that has been made can seem unstable, most of all where that element is among its competing phases."], "caution": "The crystal's structure or ground state is in some doubt; see the notes after the results.", "values": {"filled_shells": {"Co 3d": {"electrons_per_atom": 8.1, "centre_eV": -1.59, "lower_mark_eV": -3.0, "upper_mark_eV": -0.5}, "Si 3p": {"electrons_per_atom": 3.6, "centre_eV": -2.74, "lower_mark_eV": -4.2, "upper_mark_eV": -0.6}}, "states_at_the_fermi_level_per_eV_per_atom": 0.76, "mean_states_per_eV_per_atom_in_ranges_from_the_fermi_level": {"−1.5 to 0 eV": 1.02, "−0.3 to 0 eV": 0.95, "0 to 0.3 eV": 0.74, "0 to 1.5 eV": 0.73}, "shares_at_the_fermi_level_percent": {"Co 3d": 36, "Ca 3d": 24, "Si 3p": 19, "the rest": 21}, "states_at_the_fermi_level_per_eV_per_atom_of_its_element": {"Ca 3d": 0.37, "Co 3d": 1.08, "Si 3p": 0.57}}, "structure": {"cell": {"a": 3.983, "b": 15.227, "c": 6.796}, "sites": [["Ca", "8c", 0, 0.1292, 0], ["Co", "4a", 0, 0, 0.3336], ["Si", "4a", 0, 0, 0.6676]], "relaxed_in": "r²SCAN+rVV10", "starting_structure": "a calculated one from the Alexandria database"}, "ground_state": {"method": "r²SCAN+rVV10", "program": "our DFT code", "energy_above_hull_meV_per_atom": 161, "magnetic_order": "antiferromagnetic"}, "notes_on_the_results": {"notes": ["Within 1.5 eV of the Fermi level the density of states, per eV and atom and averaged over about 0.1 eV, is highest (1.27) at −1.25 eV. It stays above half of that from −1.88 to +0.83 eV, which reaches beyond those 1.5 eV. Within 1.5 eV of the Fermi level it is lowest (0.59) at +0.95 eV.", "The remaining notes are on the crystal's structure and ground state.", "Only some starts reach its moments, and DFT often gives such a metal moments that the real one lacks, so this one's may not be real.", "In its magnetic order, a distortion shifts atoms by up to 0.02 Å, which is averaged out in the structure that is given."]}, "run_times": {"this_property": ["Our DFT code, r²SCAN+rVV10 single point with density of states, 2 runs (16 atoms, 9×9×9 k-mesh, 17×17×17 k-mesh for the density of states, spin-polarised): 24 to 26 min each on 16 vCPUs (Intel Xeon).", "Of these, the runs added for the analysis of the shells (methods run: r²SCAN+rVV10) used 6.5 vCPU-hours.", "Of these, the runs added for the analysis of the Fermi level (methods run: r²SCAN+rVV10) used 6.9 vCPU-hours.", "A calculation may also rest on runs that weren't added for it."]}}